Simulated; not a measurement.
{"formula": "KSrVO4", "space_group": "Pnma", "property": "lattice thermal conductivity", "of": {"temperature_K": 300}, "method": {"name": "harmonic phonons by finite displacements in r²SCAN", "program": "Our DFT code for the forces and phonopy 4.13 for the interpolation, with our own scripts for the force constants and sums", "known_error": "In our tests of r²SCAN, 11 of 136 crystals with a measured structure had an imaginary mode, and in 7 crystals whose lowest mode was at 20i to 73i cm⁻¹, VASP's lay within 9 cm⁻¹ of it."}, "notes": ["The remaining notes are on the crystal's structure and ground state.", "In a chromate or an alkali metal's vanadate, the gap in r²SCAN can be too wide, as four were by 15 to 23% in our tests."], "caution": "Some of these results are doubtful; see the notes after them.", "values": {"conductivity_W_per_m_K": null}, "structure": {"cell": {"a": 7.437, "b": 5.815, "c": 9.974}, "sites": [["K", "4c", 0.1531, 0.25, 0.0782], ["Sr", "4c", -0.0007, 0.25, 0.699], ["V", "4c", 0.2234, 0.25, 0.4168], ["O", "4c", 0.3173, 0.25, 0.5742], ["O", "4c", 0.4977, 0.25, 0.0636], ["O", "8d", 0.213, 0.5076, 0.831]], "relaxed_in": "r²SCAN", "starting_structure": "a measured one from the Crystallography Open Database"}, "ground_state": {"method": "r²SCAN", "program": "our DFT code", "energy_above_hull_meV_per_atom": 0, "magnetic_order": "none"}, "notes_on_the_results": {"notes": ["No conductivity was calculated, since the Boltzmann equation needs every phonon to be real.", "There are imaginary modes at 4 of the 8 wavevectors that were calculated. The lowest calculated mode is 66i cm⁻¹ at Γ. It has 65% of its kinetic energy on O and 24% on Sr, and moves the atoms mostly along b. O moves furthest. So the crystal would distort at 0 K, unless zero-point motion prevents it. Heat can make such a structure stable, which harmonic phonons can't show."]}, "run_times": {"this_property": ["Our DFT code, r²SCAN single point (28 atoms, 32 k-points): 33 s on 4 vCPUs (AMD EPYC).", "Our DFT code, r²SCAN single point, 109 runs: from 11 s to 40 s (both of those: 28 atoms, 32 k-points) on 16 vCPUs (AMD EPYC), summing to 39 min.", "Our DFT code, r²SCAN DFPT permittivity and Born charges with their ground state (28 atoms, 24 k-points, further k-points of its own for the field's response): 1.9 min on 4 vCPUs (Intel Xeon Platinum 8259CL).", "phonopy, phonon spectrum and thermal properties from given force constants (28 atoms): 12 s on 4 vCPUs (Intel Xeon).", "phonopy, phonon density of states from given force constants (28 atoms): 2 s on 4 vCPUs (Intel Xeon).", "Together these used 11 vCPU-hours."]}}